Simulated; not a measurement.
{"formula": "Mo2Co3Ga", "space_group": "P6_3/mmc", "property": "relaxed structure and formation energy", "method": {"name": "r²SCAN", "program": "dft", "known_error": "On magnetic metals in our tests, it missed measured formation enthalpies by 0.08 eV per atom and volumes by 2% on average. Its competing phases and elements may have used any of our builds. Put on one zero, their energies agreed within 0.13 meV per atom in nine of ten, but about one magnetic run in fifty ended in another state."}, "notes": ["A learned potential took the relaxation's first steps, and DFT finished it. No distortion of lower symmetry was looked for, except any that an order of spins or orbitals brings, so the crystal may be unstable against one.", "The hull is built from a list of measured and predicted phases of these elements, in the same method. Most of those were relaxed by a learned potential and then loosely by DFT, which in a few left the potential's cell as it was.", "In our tests the cohesive energies of 22 transition metals missed by 0.4 eV per atom on average, and a compound carries its elements' errors in proportion.", "The states at the Fermi level are averaged over about 0.1 eV.", "The formation energy is relative to bcc Mo, ferromagnetic fcc Co (lower in r²SCAN than its usual form) and α-Ga.", "Our list of phases has no other structure of this formula, so none was compared.", "r²SCAN puts the magnetic metals Cr, Fe and Co too low in energy beside many of their compounds, so one that has been made can seem unstable, most of all where that element is among its competing phases. In our tests, the formation energies of CoSb, Co₂P, Zr₂Co, HfCo₂, FeGe, FeSi and Cr₃Si lay about 0.1 to 0.2 eV per atom above measured ones, but those of Pt's alloys with Cr or Fe (CrPt₃, FePt, FePt₃ and Fe₃Pt) lay about as far below.", "r²SCAN can give a metal moments that are too large, or that the real one lacks, and can choose the wrong order."], "structure": {"cell": {"a": 4.735, "c": 7.92}, "sites": [["Mo", "4f", "1/3", "2/3", 0.0683], ["Co", "6h", 0.8275, 0.655, 0.25], ["Ga", "2a", 0, 0, 0]], "relaxed_in": "r²SCAN", "before_relaxation": {"source": "a calculated one, made by putting other elements into a structure from the Materials Project or the Crystallography Open Database and relaxing it with the learned potential PET-OMat", "space_group": "P6_3/mmc", "cell": {"a": 4.8, "c": 7.514}, "sites": [["Mo", "4f", "1/3", "2/3", 0.0652], ["Co", "6h", 0.8265, 0.653, 0.25], ["Ga", "2a", 0, 0, 0]]}}, "values": {"formation_energy_eV_per_atom": -0.025, "energy_above_hull_meV_per_atom": 80, "cohesive_energy_eV_per_atom": 4.74, "band_gap_eV": 0.0, "states_at_fermi_level_per_eV_per_atom": 0.81, "unenhanced_sommerfeld_coefficient_mJ_per_K2_per_mol_of_atoms": 1.9, "density_g_per_cm3": 9.47, "volume_Å3_per_atom": 12.81, "magnetic_order": "ferromagnetic", "kind_of_order_is_decided_in_this_method": true, "net_moment_μB_per_formula_unit": 6.13, "dimensions_of_bonding": 3, "is_polar": false, "nearest_neighbours_Å": {"Co–Co": 2.28, "Co–Ga": 2.43, "Mo–Co": 2.77}, "neighbours": {"Mo": "9 Co (6 at 2.77 and 3 at 2.85 Å), 3 Ga at 2.79 Å and 4 Mo (1 at 2.88 and 3 at 2.94 Å)", "Co": "4 Co (2 at 2.28 and 2 at 2.45 Å), 2 Ga at 2.43 Å and 6 Mo (4 at 2.77 and 2 at 2.85 Å) [icosahedron]", "Ga": "6 Co at 2.43 Å and 6 Mo at 2.79 Å [icosahedron]"}, "shortest_distances_of_other_pairs_Å": {"Ga–Ga": 3.96}, "lowest_mixture_of_other_formulas": [{"formula": "Mo3Ga", "space_group": "Pm-3n", "share_of_atoms": 0.444, "formation_energy_eV_per_atom": -0.187, "structure_is_from": "the Materials Project"}, {"formula": "Co", "share_of_atoms": 0.444}, {"formula": "CoGa", "space_group": "Pm-3m", "share_of_atoms": 0.111, "formation_energy_eV_per_atom": -0.189, "structure_is_from": "the Materials Project"}], "energy_above_that_mixture_meV_per_atom": 80}, "run_times": {"relaxation_and_ground_state": ["The learned potential PET-OMat, first guess at the structure, which DFT may not use (12 atoms): 8 s on 4 vCPUs (AMD EPYC).", "r²SCAN single point, 9 runs (12 atoms): from 13 s (75 k-points, spin-polarised) to 85 s (847 k-points, spin-polarised) on 4 vCPUs (Intel Xeon), summing to 6.5 min.", "r²SCAN single point, 8 runs (spin-polarised): from 9 s (24 atoms, 243 k-points, light settings) to 68 s (12 atoms, 405 k-points, light settings) on 16 vCPUs, summing to 3.5 min.", "r²SCAN relaxation (12 atoms, 320 k-points, spin-polarised, 8 steps): 2.0 min on 4 vCPUs (Intel Xeon Platinum 8175M).", "r²SCAN relaxation, 3 runs (spin-polarised): from 19 s (12 atoms, 320 k-points, 7 steps) to 31 s (24 atoms, 128 k-points, 6 steps) on 16 vCPUs (AMD EPYC), summing to 78 s.", "r²SCAN single point with band energies (12 atoms, 968 k-points, bands at 138 k-points, spin-polarised): 2.2 min on 4 vCPUs (Intel Xeon 6975P-C).", "Together these used 2.0 vCPU-hours."]}}